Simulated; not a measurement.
{"formula": "Sc2NiPt3Si4", "space_group": "P-4m2", "property": "Bader charges", "method": {"name": "r²SCAN, with Bader's analysis of the density", "program": "our DFT code", "known_error": "In our tests on over 100 crystals, our DFT code's and VASP's mean charges of an element differed by 0.01 e in the median, and by about 0.3 e at most, in perchlorates, where our DFT code's match a calculation with all the electrons."}, "notes": ["Sites are numbered by element in the order of the structure's list, and are given only where an element's atoms differ by 0.05 e or more.", "A Bader charge is not an oxidation state: in a salt it's usually smaller, and in an alloy it also counts how the atoms share the space.", "Our own script averages the atoms' charges, and gives any maximum of the density on a bond between two like atoms of a non-metal or metalloid to those atoms.", "Electrons between the atoms, as in an electride, count as an atom's unless the density has a maximum there.", "The values leave out spin–orbit coupling.", "The remaining notes are on the crystal's structure and ground state.", "r²SCAN can give a metal moments that are too large, or that the real one lacks, and can choose the wrong order."], "caution": "The crystal's structure or ground state is in some doubt; see the notes after the results.", "structure": {"cell": {"a": 3.855, "c": 10.507}, "sites": [["Sc", "2g", 0, 0.5, 0.2288], ["Ni", "1a", 0, 0, 0], ["Pt", "1b", 0.5, 0.5, 0], ["Pt", "2g", 0, 0.5, 0.6398], ["Si", "1c", 0.5, 0.5, 0.5], ["Si", "1d", 0, 0, 0.5], ["Si", "2g", 0, 0.5, 0.8641]], "relaxed_in": "r²SCAN", "starting_structure": "a calculated one from the Alexandria database"}, "values": {"mean_charges_e": {"Sc": 1.66, "Ni": -0.23, "Pt": -2.22, "Si": 0.89}, "charges_of_unlike_sites_e": {"Pt1": -1.84, "Pt2": -2.41, "Si1": 1.22, "Si2": 1.23, "Si3": 0.55}, "mean_basin_volumes_Å3": {"Sc": 11.1, "Ni": 12.8, "Pt": 24.8, "Si": 11.7}}, "ground_state": {"method": "r²SCAN", "program": "our DFT code", "energy_above_hull_meV_per_atom": 31, "magnetic_order": "antiferromagnetic", "kind_of_order_is_decided_in_this_method": false}, "notes_on_the_results": {"notes": ["The remaining notes are on the crystal's structure and ground state.", "The magnetic order is undecided, since the lowest states are too close to rank with confidence."]}, "run_times": {"this_property": ["Our DFT code, r²SCAN single point with Bader charges (20 atoms, 392 k-points, spin-polarised): 66 s on 16 vCPUs (AMD EPYC)."]}}